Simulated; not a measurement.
{"formula": "Li2RuO3", "space_group": "C2/m", "property": "electric field gradients and quadrupole couplings", "method": {"name": "r²SCAN", "program": "dft", "known_error": "In our tests on 74 crystals, none a known magnet or with a U, 83 quadrupole couplings lay typically 10% from the measured ones, but small ones can be far off, and in four salts with nearly degenerate d orbitals Fe's Mössbauer splittings were mostly 1.6 to 3 times too large."}, "notes": ["The gradients are for atoms at rest. Vzz is the tensor's principal value of largest size. A coupling is the size of eQVzz/h, for the isotope's tabulated quadrupole moment Q (Stone, IAEA, INDC(NDS)-0833, 2021). A site's number counts its element's sites in the structure's order.", "The gradients are those of the magnetic state, whose order, uneven filling of the orbitals or slight distortion can give a site a gradient or an asymmetry that the structure's symmetry forbids. Where it makes a site's atoms differ, the largest is given. An NQR line leaves out the hyperfine field of that order, which would split it.", "The remaining notes are on the crystal's structure and ground state.", "Without a U, r²SCAN can turn an insulating oxide or halide with moments into a metal.", "r²SCAN can give a metal moments that are too large, or that the real one lacks, and can choose the wrong order."], "caution": "Some of these results are doubtful; see the notes after them.", "values": {"sites": {"Li1": {"Vzz_1e21_V_per_m2": -0.12, "asymmetry": 0.03, "Vzz_axis": "at 38° to its shortest bond (to O)", "isotope": "7Li", "quadrupole_coupling_size_MHz": 0.113, "highest_NQR_line_MHz": 0.056}, "Li2": {"Vzz_1e21_V_per_m2": 0.2, "asymmetry": 0.39, "Vzz_axis": "at 79° to its shortest bond (to O)", "isotope": "7Li", "quadrupole_coupling_size_MHz": 0.19, "highest_NQR_line_MHz": 0.097}, "Li3": {"Vzz_1e21_V_per_m2": 0.09, "asymmetry": 0.02, "Vzz_axis": "towards a neighbouring O", "isotope": "7Li", "quadrupole_coupling_size_MHz": 0.091, "highest_NQR_line_MHz": 0.045}, "Ru": {"Vzz_1e21_V_per_m2": -10.5, "asymmetry": 0.63, "isotope": "101Ru", "quadrupole_coupling_size_MHz": 116, "highest_NQR_line_MHz": 32.8}, "O1": {"Vzz_1e21_V_per_m2": -8.32, "asymmetry": 0.37, "isotope": "17O", "quadrupole_coupling_size_MHz": 5.15, "highest_NQR_line_MHz": 1.51}, "O2": {"Vzz_1e21_V_per_m2": -7.56, "asymmetry": 0.6, "isotope": "17O", "quadrupole_coupling_size_MHz": 4.68, "highest_NQR_line_MHz": 1.32}}}, "structure": {"cell": {"a": 5.156, "b": 8.304, "c": 5.193, "beta": 110.02}, "sites": [["Li", "2a", 0, 0, 0], ["Li", "2d", 0, 0.5, 0.5], ["Li", "4g", 0, 0.3327, 0], ["Ru", "4h", 0, 0.1486, 0.5], ["O", "4i", 0.2526, 0, 0.7653], ["O", "8j", 0.2544, 0.1739, 0.2782]], "relaxed_in": "r²SCAN", "starting_structure": "a calculated one from the Materials Project"}, "ground_state": {"method": "r²SCAN", "program": "dft", "energy_above_hull_meV_per_atom": 0, "magnetic_order": "antiferromagnetic", "kind_of_order_is_decided_in_this_method": false}, "notes_on_the_results": {"notes": ["At Ru, O1 and O2, a coarser mesh of k-points may change the gradient by up to a quarter, or by 0.04 × 10²¹ V/m² where it is small.", "The remaining notes are on the crystal's structure and ground state.", "The magnetic order is undecided, since the lowest states are too close to rank with confidence.", "The ground state leaves out spin–orbit coupling, which is strong on Ru, and can change or remove the moments, and with them the order and any gap."]}, "run_times": {"this_property": ["r²SCAN single point with electric field gradients, 2 runs (24 atoms, spin-polarised): 40 s (500 k-points) and 78 s (1,014 k-points) on 16 vCPUs (AMD EPYC)."]}}